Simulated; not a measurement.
{"formula": "Y2AgAu3", "space_group": "P4mm", "property": "optical response and colour of a metal", "method": {"name": "r²SCAN", "program": "dft", "known_error": "In our tests on 21 metals, its reflectance near 633 nm missed the measured one by 4 percentage points in the median, but by 19 to 28 in copper, TiN and AuAl₂, and in an earlier test by 38 in VN."}, "notes": ["The spectrum is that of independent particles, without local fields or spin–orbit coupling. The free electrons' damping isn't calculated, but taken as 0.1 eV. The transitions between bands are smeared by 0.1 eV, and their lifetimes, which would smooth peaks and dips, are left out.", "A reflectance is a flat surface's at normal incidence, and the colour is that of its mirror reflection in daylight. They and ε are means over polarisations. The film is free-standing and has that mean ε, and the sunlight is AM1.5G. The sphere is far smaller than the wavelength, and a value for a range is a mean over photon energy.", "r²SCAN puts the filled d bands of Au too high, so any transitions from them begin too low, in a true metal by some tenths of an eV.", "The lowest plasmon is taken as the first energy at which ε₁ rises through zero with an ε₂ under 2, or under 5 if that zero is sharp. The strongest peak of energy loss can lie far higher. Over 8 eV ε₁ often grazes zero, so the plasmon can be many eV wide, and another zero could have counted. Its energy hasn't been tested against measurement."], "structure": {"cell": {"a": 3.733, "c": 9.034}, "sites": [["Y", "1a", 0, 0, 0], ["Y", "1b", 0.5, 0.5, 0.4897], ["Ag", "1a", 0, 0, 0.6693], ["Au", "1a", 0, 0, 0.3373], ["Au", "1b", 0.5, 0.5, 0.1591], ["Au", "1b", 0.5, 0.5, 0.8265]], "relaxed_in": "r²SCAN", "starting_structure": "a calculated one from the Open Quantum Materials Database"}, "values": {"unscreened_plasma_energy_of_free_electrons_eV": 4.51, "least_unscreened_plasma_energy_over_polarisations_eV": 4.32, "polarisation_of_plasmon_and_onset": "none, as they are those of the mean ε", "lowest_plasmon_eV": 10.86, "interband_onset_eV": null, "reflectance_percent": {"450 nm": 48, "550 nm": 48, "633 nm": 57, "650 nm": 58}, "permittivity_at_633_nm": {"ε1": -3.3, "ε2": 22}, "interband_ε2": {"0.5 eV": 12, "0.75 eV": 9.9, "1 eV": 11, "1.25 eV": 15, "1.5 eV": 19, "2 eV": 20, "3 eV": 12, "5 eV": 7.2}, "plasmonic_quality_−ε1/ε2_at_633_nm": 0.15, "colour_CIELAB": {"L*": 76, "a*": 6, "b*": 3, "C*": 7}, "sunlight_absorbed_by_an_opaque_piece_percent": 47, "daylight_through_a_10_nm_film_percent": 30, "width_of_hyperbolic_range_eV": 0.0, "absorption_of_a_small_sphere_in_water_um2_per_um3": {"400 to 700 nm": 17, "700 to 1350 nm": 6.2}, "mean_interband_ε2_from_800_to_2500_nm": 13}, "ground_state": {"method": "r²SCAN", "program": "dft", "energy_above_hull_meV_per_atom": 0, "magnetic_order": "none"}, "notes_on_the_results": {"notes": ["The free electrons' plasma energy is 4.51 eV (4.6 across c and 4.3 along c). The mean ε₁ first rises through zero at 1.01 eV, but with an ε₂ of 13 that is too damped to count as a plasmon. The lowest zero that is sharp, or has little loss, is the plasmon at 10.86 eV.", "Up to 8 eV, the mean ε₂ of the transitions between bands has local peaks of 27 at 1.8 eV, 8.3 at 4.6 eV and 9.1 at 6.2 eV. It is already over 1 at 0.3 eV, the lowest energy that is looked at, so no onset is given. A clear window, in which it stays under 1 just above the plasmon, is looked for only where the plasmon lies under 5 eV.", "At 633 nm, depending on the polarisation, it reflects 60% across c and 52% along c, a contrast of 8 points.", "Between 0.5 and 5 eV, a small sphere of it in water absorbs with its most prominent peak at 3.49 eV, where its cross-section for each volume is 45 μm² per μm³ and ε is −1.6 + 5.7i for the polarisation that absorbs most. By 5 eV that cross-section has risen further, to 61. The sphere's plasmon needs ε₁ near −3.5 and a small ε₂.", "From 2.15 eV to 2.74 eV, ε₁ is negative for one polarisation and positive for another, and that is the widest of several such stretches. But to count as hyperbolic it has to be larger in size than ε₂ in both, and no such range is 0.05 eV wide. Within that stretch it comes nearest at 2.25 eV, where ε is −2.3 + 14i across c and 2.0 + 12i along c."]}, "run_times": {"this_property": ["r²SCAN single point with independent-particle optics (6 atoms, 486 k-points, 47 empty bands, k·p interpolation between the k-points): 13 min on 4 vCPUs (AMD EPYC)."]}}